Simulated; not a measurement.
{"material": "amorphous SiO₂/largely crystalline HfO₂ with an oxide layer of 75% Ce and 25% Al", "family": "dipole layers between amorphous silica and largely crystalline hafnia", "design": {"dopant": "Al", "codopant": "Ce", "share": 75}, "added_cations_1e14_per_cm2": {"Al": 1.81, "Ce": 5.44}, "method": "Learned potentials made this structure. NEP89 quenched the two films, and PET-MAD relaxed them, and then, with every mass set to 25 u, melted the middle of the stack at 5000 K, held it at 3200 K for 4.5 ps, cooled it to 1400 K in 9 ps and then to 100 K, and relaxed it. r²SCAN at 500 eV (PAW, Γ point, dipole correction) then relaxed it for up to 12 steps, towards 0.12 eV/Å. Atoms tagged 0 stayed where the potentials put them, and those tagged 2 moved as one body. The undoped stacks' and crystalline oxides' values were calculated beforehand in the DFT code, with the same PAW files. A threshold shift is the vacuum step of a blank, which is the same stack with a layer of HfO₂, less this stack's.", "check_against_measurements": "This method missed its check: for six elements, differences between mean shifts were 0.32 V off, where 0.25 was allowed and predicting no change gives 0.44. That supports a large change's direction, and not its size. The other quantities are unchecked. Measured with Al alone, in other stacks: +40 mV for each 10¹⁴/cm² (Suarez-Segovia et al., IEEE Electron Device Letters), and +0.12 V for 0.56 nm of its oxide (Zheng et al., IEEE Transactions on Electron Devices, 2022). No measured shift was compared for Ce.", "limits": "There is no silicon channel, gate metal or fixed charge, and the layer was put at the interface by hand. The potentials have no explicit long-range electrostatics. PET-MAD's energies favour large dipoles more than r²SCAN's do, so it probably exaggerates differences between layers. The slab's free faces can set its gap. The melt's height is fixed by an assumed volume for each oxide, which the added thickness mostly repeats.", "note": "This is one small glass. Its step scatters from glass to glass by 0.6 to 1.2 V, depending on the layer, so only the mean of many is a prediction. A state's shares are as the DFT code divides it among the atoms, and another division would give other shares.", "zero_of_the_shifts": "The blank only adds HfO₂ to HfO₂, which should shift nothing, yet its vacuum step lies 0.26 ± 0.05 V from that of the stack with no layer, for an unknown cause. So the zero of these shifts is unsure by about that much, and those from the blank were mostly more negative than the measured ones.", "threshold_shift_of_all_cells_V": {"mean": -0.369, "standard_error": 0.062, "cells": 121, "mean_from_the_stack_with_no_layer": -0.102}, "r2SCAN": {"vacuum_step_hafnia_less_silica_eV": -0.823, "slab_gap_eV": 0.774, "highest_filled_state_shares": {"Si": 0.01, "O": 0.93, "Hf": 0.01, "Ce": 0.04, "Al": 0.01}, "lowest_empty_state_shares": {"Si": 0.0, "O": 0.03, "Hf": 0.0, "Ce": 0.97, "Al": 0.0}, "threshold_shift_V": 0.202, "largest_force_left_eV_per_angstrom": 0.091, "dopants": {"Al": {"effective_coordination_number": 3.85, "oxygen_bond_angstrom": 1.754, "share_of_its_oxygens_on_Si": 0.57, "share_of_its_oxygens_on_Hf": 0.14}, "Ce": {"effective_coordination_number": 4.83, "oxygen_bond_angstrom": 2.225, "share_of_its_oxygens_on_Si": 0.79, "share_of_its_oxygens_on_Hf": 0.24}}, "Si_O_Si_bridges": 35, "oxygens_on_one_Si": 26, "O_O_bonds": 0}, "structure_from_the_learned_potentials": {"cell_angstrom": [10.5, 10.5, 30.0], "elements": "Si O O Si Si O O O O Si O O O Si O Si O Si O O O O Si O Si Si Si Si O O Si O O O Si Si Si Si O O O O Si O O O Si O O O O O O O O Si O O O O O O O O O Si O Si O Si O Si O O O Hf O O Hf O Hf Hf Hf O O Hf Hf O Hf O O O Hf O Hf O O O O O Hf Hf O O Hf O Hf O O O O O O Hf Hf O O Hf O O O O O Hf O Hf O O O Hf O Hf O O O Hf Hf O O Hf O O O O O O Ce O Ce Ce Ce O Al O O O O Ce Ce O Al O O O O O O", "tags": "01111010111010101101110001110011001101001000010100111111110111100010000121221121212121122221121111212221221111211112212212112222221221121211212111111111111111111111111", "positions_angstrom": [[6.169, 8.598, 8.812], [0.102, 0.746, 12.377], [7.044, 3.844, 11.008], [9.014, 0.575, 11.808], [5.294, 5.574, 13.635], [3.147, 6.063, 7.052], [2.384, 4.741, 11.109], [7.966, 6.501, 6.309], [5.497, 8.228, 10.271], [7.167, 9.108, 16.162], [5.79, 6.768, 12.536], [3.481, 0.656, 8.472], [2.612, 7.81, 16.19], [1.668, 5.991, 7.743], [6.658, 10.383, 15.216], [1.436, 3.488, 6.443], [3.969, 3.615, 19.087], [1.331, 10.18, 12.558], [7.749, 8.847, 9.003], [9.643, 3.057, 10.252], [4.937, 1.087, 10.548], [2.925, 7.226, 11.802], [9.06, 3.06, 6.789], [9.16, 4.525, 7.433], [2.323, 1.757, 8.66], [8.481, 3.366, 11.5], [0.423, 2.0, 17.373], [2.025, 6.313, 10.838], [2.502, 4.258, 5.43], [5.231, 5.897, 5.652], [8.513, 7.64, 9.735], [6.58, 5.165, 14.554], [0.892, 1.212, 9.181], [1.892, 6.64, 9.222], [5.89, 6.739, 10.877], [1.346, 4.259, 15.938], [6.396, 6.218, 6.796], [6.528, 4.244, 15.967], [6.425, 4.864, 7.733], [9.197, 1.808, 7.822], [0.355, 8.943, 18.992], [5.918, 7.503, 7.652], [6.14, 3.351, 7.156], [2.119, 2.193, 7.107], [5.834, 2.175, 8.226], [3.108, 2.911, 9.46], [3.899, 4.96, 6.08], [0.661, 8.706, 12.561], [10.445, 3.09, 5.849], [4.702, 3.563, 6.407], [5.994, 8.703, 17.239], [2.504, 10.377, 11.424], [9.481, 4.158, 12.55], [8.268, 1.923, 12.247], [4.938, 5.683, 10.179], [3.774, 0.863, 11.752], [3.099, 2.285, 12.115], [9.122, 0.556, 10.18], [7.493, 2.953, 6.274], [4.658, 0.313, 12.992], [7.468, 6.669, 10.508], [0.528, 6.305, 11.58], [6.48, 0.885, 17.743], [9.209, 6.753, 8.64], [0.376, 6.528, 6.822], [5.028, 0.92, 8.891], [9.618, 8.272, 10.678], [9.854, 1.72, 9.305], [5.696, 10.062, 8.391], [9.309, 6.097, 7.192], [1.32, 4.409, 7.803], [10.096, 7.572, 12.05], [7.401, 10.146, 22.752], [3.868, 0.74, 18.944], [2.147, 2.411, 24.518], [5.651, 3.782, 23.042], [8.093, 4.266, 16.317], [9.218, 1.089, 20.02], [3.903, 6.366, 24.145], [2.164, 8.792, 20.882], [2.151, 3.781, 23.045], [5.627, 10.1, 18.933], [9.15, 9.032, 23.045], [5.564, 8.852, 20.84], [5.654, 5.22, 24.569], [7.52, 2.333, 20.368], [0.473, 7.462, 20.37], [7.4, 7.62, 22.561], [0.403, 6.367, 24.145], [0.398, 7.619, 22.561], [9.151, 7.662, 24.518], [7.635, 6.169, 19.197], [2.228, 10.055, 19.189], [5.653, 10.471, 24.568], [2.216, 4.806, 19.075], [1.027, 0.579, 17.91], [1.98, 1.028, 20.553], [7.431, 3.653, 18.887], [2.148, 7.661, 24.52], [4.144, 0.654, 15.952], [2.15, 9.031, 23.046], [7.403, 6.367, 24.144], [3.896, 7.619, 22.562], [9.204, 3.495, 20.976], [0.401, 1.118, 24.143], [0.401, 10.145, 22.755], [0.353, 2.308, 20.503], [0.484, 6.942, 14.561], [3.958, 6.097, 18.787], [4.75, 4.344, 12.797], [0.397, 2.369, 22.559], [3.826, 8.72, 18.814], [5.914, 2.832, 15.651], [8.993, 5.138, 18.002], [7.314, 7.71, 20.424], [9.151, 10.47, 24.568], [3.894, 2.369, 22.559], [5.753, 4.863, 19.248], [0.403, 4.896, 22.755], [2.152, 10.47, 24.569], [2.042, 3.593, 20.853], [5.648, 2.412, 24.514], [2.209, 6.286, 20.53], [3.914, 7.429, 20.427], [2.154, 5.219, 24.57], [3.901, 1.118, 24.143], [9.148, 2.412, 24.514], [3.901, 4.896, 22.755], [5.649, 7.662, 24.516], [9.151, 3.783, 23.042], [8.864, 7.181, 12.968], [7.402, 1.119, 24.141], [3.9, 10.145, 22.755], [0.152, 5.829, 19.143], [0.663, 3.135, 18.606], [5.65, 9.033, 23.044], [3.994, 2.134, 20.405], [7.396, 2.371, 22.558], [1.173, 2.616, 16.091], [9.308, 10.25, 18.34], [9.152, 5.221, 24.568], [9.187, 8.202, 20.986], [7.402, 4.898, 22.753], [4.428, 8.699, 14.353], [7.181, 7.949, 14.992], [10.424, 4.892, 16.357], [2.346, 7.436, 14.006], [5.729, 3.564, 20.917], [4.663, 3.683, 10.82], [4.339, 7.086, 16.771], [6.365, 9.1, 13.297], [9.385, 1.566, 17.33], [3.75, 10.349, 14.532], [7.612, 9.378, 19.27], [5.624, 6.332, 20.656], [2.085, 10.162, 13.985], [5.735, 5.136, 17.107], [8.989, 6.165, 14.941], [1.113, 3.623, 12.444], [8.745, 6.73, 16.892], [5.769, 1.202, 16.173], [2.406, 4.861, 17.008], [4.165, 6.113, 14.65], [1.66, 4.444, 14.332], [8.631, 9.408, 16.715], [5.861, 1.099, 20.425], [8.148, 9.869, 12.413]]}, "structure_after_r2SCAN": {"cell_angstrom": [10.5, 10.5, 30.0], "elements": "Si O O Si Si O O O O Si O O O Si O Si O Si O O O O Si O Si Si Si Si O O Si O O O Si Si Si Si O O O O Si O O O Si O O O O O O O O Si O O O O O O O O O Si O Si O Si O Si O O O Hf O O Hf O Hf Hf Hf O O Hf Hf O Hf O O O Hf O Hf O O O O O Hf Hf O O Hf O Hf O O O O O O Hf Hf O O Hf O O O O O Hf O Hf O O O Hf O Hf O O O Hf Hf O O Hf O O O O O O Ce O Ce Ce Ce O Al O O O O Ce Ce O Al O O O O O O", "tags": "01111010111010101101110001110011001101001000010100111111110111100010000121221121212121122221121111212221221111211112212212112222221221121211212111111111111111111111111", "positions_angstrom": [[6.169, 8.598, 8.812], [0.195, 0.748, 12.359], [7.137, 3.844, 10.977], [9.099, 0.591, 11.824], [5.443, 5.547, 13.623], [3.147, 6.063, 7.052], [2.532, 4.801, 11.117], [7.966, 6.501, 6.309], [5.526, 8.245, 10.285], [7.42, 9.098, 16.131], [5.872, 6.771, 12.541], [3.481, 0.656, 8.472], [2.839, 7.792, 16.186], [1.668, 5.991, 7.743], [6.863, 10.357, 15.181], [1.436, 3.488, 6.443], [4.318, 3.525, 19.016], [1.425, 10.186, 12.569], [7.749, 8.847, 9.003], [9.697, 3.069, 10.232], [4.972, 1.111, 10.539], [3.047, 7.296, 11.741], [9.06, 3.06, 6.789], [9.16, 4.525, 7.433], [2.323, 1.757, 8.66], [8.568, 3.378, 11.484], [0.772, 1.906, 17.303], [2.133, 6.365, 10.823], [2.502, 4.258, 5.43], [5.231, 5.897, 5.652], [8.563, 7.673, 9.738], [6.756, 5.152, 14.508], [0.892, 1.212, 9.181], [1.892, 6.64, 9.222], [5.945, 6.766, 10.886], [1.609, 4.219, 15.904], [6.396, 6.218, 6.796], [6.781, 4.223, 15.919], [6.425, 4.864, 7.733], [9.197, 1.808, 7.822], [0.696, 8.851, 18.929], [5.918, 7.503, 7.652], [6.14, 3.351, 7.156], [2.119, 2.193, 7.107], [5.834, 2.175, 8.226], [3.106, 2.905, 9.478], [3.899, 4.96, 6.08], [0.769, 8.713, 12.57], [10.445, 3.09, 5.849], [4.702, 3.563, 6.407], [6.276, 8.644, 17.212], [2.588, 10.392, 11.426], [9.598, 4.164, 12.513], [8.371, 1.95, 12.265], [5.03, 5.694, 10.165], [3.84, 0.889, 11.766], [3.158, 2.31, 12.122], [9.131, 0.567, 10.192], [7.493, 2.953, 6.274], [4.754, 0.359, 12.988], [7.529, 6.728, 10.558], [0.655, 6.308, 11.594], [6.755, 0.807, 17.676], [9.209, 6.753, 8.64], [0.376, 6.528, 6.822], [5.028, 0.92, 8.891], [9.726, 8.265, 10.646], [9.854, 1.72, 9.305], [5.696, 10.062, 8.391], [9.309, 6.097, 7.192], [1.32, 4.409, 7.803], [10.208, 7.583, 12.031], [7.763, 10.024, 22.697], [4.202, 0.651, 18.925], [2.509, 2.288, 24.462], [6.013, 3.66, 22.987], [8.349, 4.279, 16.247], [9.56, 1.0, 19.929], [4.265, 6.243, 24.09], [2.508, 8.677, 20.817], [2.513, 3.658, 22.989], [5.953, 10.021, 18.91], [9.512, 8.91, 22.99], [5.91, 8.76, 20.777], [6.016, 5.098, 24.513], [7.871, 2.251, 20.315], [0.817, 7.361, 20.316], [7.761, 7.498, 22.505], [0.765, 6.245, 24.09], [0.76, 7.497, 22.505], [9.513, 7.539, 24.463], [7.955, 6.081, 19.167], [2.558, 9.961, 19.132], [6.014, 10.348, 24.512], [2.557, 4.711, 19.031], [1.412, 0.492, 17.808], [2.291, 0.902, 20.502], [7.778, 3.579, 18.833], [2.51, 7.538, 24.465], [4.352, 0.69, 15.934], [2.512, 8.909, 22.991], [7.764, 6.245, 24.089], [4.258, 7.497, 22.506], [9.562, 3.39, 20.914], [0.763, 0.995, 24.087], [0.763, 10.022, 22.699], [0.7, 2.197, 20.451], [0.682, 6.915, 14.519], [4.282, 6.019, 18.742], [4.899, 4.324, 12.772], [0.759, 2.246, 22.503], [4.158, 8.63, 18.752], [6.187, 2.801, 15.615], [9.308, 5.057, 17.979], [7.665, 7.629, 20.374], [9.513, 10.348, 24.513], [4.256, 2.246, 22.504], [6.09, 4.792, 19.21], [0.764, 4.774, 22.7], [2.514, 10.347, 24.514], [2.413, 3.466, 20.783], [6.01, 2.29, 24.458], [2.549, 6.172, 20.486], [4.247, 7.337, 20.38], [2.516, 5.097, 24.514], [4.263, 0.996, 24.088], [9.51, 2.29, 24.459], [4.263, 4.773, 22.7], [6.01, 7.539, 24.461], [9.513, 3.66, 22.987], [8.998, 7.17, 12.957], [7.764, 0.996, 24.086], [4.262, 10.022, 22.7], [0.479, 5.719, 19.108], [1.018, 3.018, 18.549], [6.012, 8.91, 22.989], [4.33, 2.061, 20.352], [7.758, 2.249, 22.502], [1.476, 2.571, 16.011], [9.652, 10.148, 18.275], [9.514, 5.098, 24.513], [9.541, 8.106, 20.92], [7.764, 4.775, 22.697], [4.586, 8.751, 14.374], [7.374, 7.93, 14.969], [10.688, 4.822, 16.343], [2.524, 7.469, 14.009], [6.075, 3.475, 20.852], [4.755, 3.694, 10.782], [4.581, 7.06, 16.763], [6.488, 9.084, 13.315], [9.738, 1.457, 17.257], [3.884, 10.399, 14.535], [7.959, 9.3, 19.212], [5.957, 6.246, 20.615], [2.211, 10.198, 13.985], [6.013, 5.102, 17.073], [9.181, 6.185, 14.963], [1.228, 3.693, 12.395], [9.058, 6.705, 16.922], [5.992, 1.183, 16.153], [2.696, 4.815, 16.946], [4.329, 6.116, 14.632], [1.84, 4.44, 14.273], [8.903, 9.378, 16.628], [6.218, 1.021, 20.369], [8.267, 9.864, 12.416]]}, "run_times": ["melt and quench of 2 cells with the learned potential PET-MAD, 64 runs (167 atoms): 2,063 to 5,557 s each on 4 vCPUs (AMD EPYC, Intel Xeon).", "r²SCAN relaxation, 128 runs (167 atoms): 404 to 10,695 s each on 16 vCPUs (AMD EPYC, Intel Xeon).", "HSE06 single point, 3 runs (167 atoms): 471 to 1,102 s each on 16 vCPUs (AMD EPYC, Intel Xeon)."]}